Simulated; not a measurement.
{"formula": "Fr2AgAlI6", "space_group": "Fm-3m", "property": "spin–orbit splittings at the band edges", "method": {"name": "r²SCAN with spin–orbit coupling", "program": "dft", "known_error": "In our tests on 11 semiconductors with no atom heavier than tellurium, r²SCAN's split-off energies were typically 5% under the measured ones (in Carrier and Wei, arXiv:cond-mat/0403409), while its gaps are usually too narrow, and its spin splittings have had only one test against measurement (Sakano et al., arXiv:1205.3005)."}, "notes": ["The bands, and so the gap, were made self-consistent with spin–orbit coupling, with no atom moved.", "The crystal has an inversion, which with time reversal keeps every level twofold, so no band's spins are split.", "The remaining notes are on the crystal's structure and ground state.", "Nearly all the compounds of Fr from which the hull is built are copies of like elements' compounds, so a missing competing phase is likelier than usual.", "The ground state's two gaps alone don't show whether spin–orbit coupling has inverted the bands.", "r²SCAN+rVV10 puts Cu's and Ag's filled d levels too high, so such a compound's gap is typically 1 to 2 eV too narrow, and can close.", "With spin–orbit coupling a gap in r²SCAN+rVV10 is usually too narrow, unless the bands are inverted, so it needn't be nearer the real one than the gap without."], "caution": "Some of these results are doubtful; see the notes after them.", "values": {"r²SCAN_gap_without_the_coupling_eV": 0.43, "r²SCAN_gap_with_the_coupling_eV": 0.16, "valence_top_at": "Γ", "conduction_bottom_at": "Γ", "valence_spin_splitting_meV": 0, "valence_spin_splitting_coefficient_α_eV_Å": 0, "conduction_spin_splitting_meV": 0, "conduction_spin_splitting_coefficient_α_eV_Å": 0}, "structure": {"cell": {"a": 11.581}, "sites": [["Fr", "8c", 0.25, 0.25, 0.25], ["Ag", "4a", 0, 0, 0], ["Al", "4b", 0.5, 0.5, 0.5], ["I", "24e", 0.2597, 0, 0]], "relaxed_in": "r²SCAN+rVV10", "starting_structure": "a guess, made by putting other elements into a known structure and scaling its cell"}, "ground_state": {"method": "r²SCAN+rVV10", "program": "dft", "energy_above_hull_meV_per_atom": 68, "magnetic_order": "none"}, "notes_on_the_results": {"notes": ["In so narrow a gap the coupling may have inverted the bands, which this calculation doesn't check.", "Without the coupling, the valence edge at Γ is a threefold level. With it, the second pair of levels there lies under 1 meV lower than the first, and the third 330 meV lower. The closest fit to one threefold level has a split-off energy of 330 meV. That doesn't count as a value, since without the coupling another level lies only 136 meV beyond it, and may be among those pairs.", "Without the coupling, the conduction edge isn't a threefold level that lies clear of the other bands, so it gets no split-off energy."]}, "run_times": {"this_property": ["r²SCAN single point, 2 runs (10 atoms): 17 s (5×5×5 k-mesh) and 22 s (3×3×3 k-mesh) on 4 vCPUs (Intel Xeon).", "r²SCAN single point with band energies, 2 runs (10 atoms, 4×4×4 k-mesh): 15 s (bands at 2 k-points) and 29 s (bands at 32 k-points) on 4 vCPUs (Intel Xeon).", "r²SCAN+SOC single point with band energies (10 atoms, 4×4×4 k-mesh, with a search for the band edges over many further k-points): 94 s on 16 vCPUs (Intel Xeon).", "Together these used 31 vCPU-minutes."]}}